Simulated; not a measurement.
{"formula": "Ag13Ga2", "space_group": "P-1", "property": "orbital make-up of the electronic states", "method": {"name": "r²SCAN, with Löwdin's projections of the states", "program": "our DFT code", "known_error": "In our tests on 61 crystals, our DFT code and VASP agreed within 0.05 eV on a centre and 1 point on a share nine times in ten, but another choice of orbitals often changes a share by 10 to 60% of itself, and typically moves a centre by 0.1 eV, or by 0.3 for an early metal's d and 0.7 for a metal's p."}, "notes": ["Our DFT code projects the states on free atoms' orbitals, made orthogonal by Löwdin's method, and our own script averages over energy, so counts and shares are approximate.", "A shell's centre is the mean energy of the middle 80% of its filled states, over all its element's atoms, and its marks are the means around their 10% and 90% points. Its count includes its share of the bonds, so a formally empty shell has one too.", "Energies are from the Fermi level, and states are counted down to −12 eV, or −17 for Ga 4s and Ga 4p. A shell may have gaps between its marks, so its centre is a mean and needn't be a level. Weight in a distant band can pull a mark far out, and the centre too.", "Densities of states are of both spins, and are converged to about 5%, except beside narrow peaks and in dips. Those at the Fermi level are averaged over about 0.1 eV, so beside a steep edge they take in its tail."], "caution": "Some of these results are doubtful; see the notes after them.", "structure": {"cell": {"a": 5.019, "b": 7.08, "c": 7.674, "alpha": 109.17, "beta": 95.58, "gamma": 89.51}, "sites": [["Ag", "1a", 0, 0, 0], ["Ag", "2i", 0.1376, 0.2566, 0.7907], ["Ag", "2i", 0.1992, 0.4007, 0.1961], ["Ag", "2i", 0.2644, 0.5265, 0.5984], ["Ag", "2i", 0.3324, 0.6645, 0.0017], ["Ag", "2i", 0.3854, 0.8045, 0.406], ["Ag", "2i", 0.4707, 0.9297, 0.7997], ["Ga", "2i", 0.0699, 0.1385, 0.3939]], "relaxed_in": "r²SCAN", "starting_structure": "a calculated one from the Alexandria database"}, "values": {"filled_shells": {"Ag 4d": {"electrons_per_atom": 9.9, "centre_eV": -4.92, "lower_mark_eV": -6.3, "upper_mark_eV": -3.6}, "Ga 4s": {"electrons_per_atom": 1.5, "centre_eV": -6.35, "lower_mark_eV": -8.9, "upper_mark_eV": -1.3}, "Ga 4p": {"electrons_per_atom": 2.6, "centre_eV": -3.36, "lower_mark_eV": -6.6, "upper_mark_eV": -0.5}}, "states_at_the_fermi_level_per_eV_per_atom": 0.26, "mean_states_per_eV_per_atom_in_ranges_from_the_fermi_level": {"−1.5 to 0 eV": 0.27, "−0.3 to 0 eV": 0.26, "0 to 0.3 eV": 0.27, "0 to 1.5 eV": 0.26}, "shares_at_the_fermi_level_percent": {"Ga 4p": 28, "Ag 4d": 15, "Ga 4s": 5, "the rest": 53}, "states_at_the_fermi_level_per_eV_per_atom_of_its_element": {"Ag 4d": 0.044, "Ga 4s": 0.099, "Ga 4p": 0.54}}, "ground_state": {"method": "r²SCAN", "program": "our DFT code", "energy_above_hull_meV_per_atom": 11, "magnetic_order": "none"}, "notes_on_the_results": {"notes": ["Within 1.5 eV of the Fermi level the density of states, per eV and atom and averaged over about 0.1 eV, is highest (0.28) at −1.20 eV. Within 1.5 eV of the Fermi level it is lowest (0.24) at +0.70 eV.", "The rest of the states lies in shells that aren't named, such as most elements' outer s, or in no orbital, as between the atoms. At the Fermi level it is so large that the named shells are a poor description. Most metals' empty p shells aren't projected on, so their neighbours' counts and shares take in part of that weight."]}, "run_times": {"this_property": ["Our DFT code, r²SCAN single point with density of states (15 atoms, 210 k-points, 1,170-point k-mesh for the density of states): 3.2 min on 16 vCPUs (Intel Xeon)."]}}